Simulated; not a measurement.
{"material": "amorphous Al₃₀Mg₂₈Si₂₇Zr₁₅ oxynitride with 50% N", "family": "silicate glasses and oxynitrides", "design": {"base": "Al", "second": "Si", "second_percent": 27, "third": "Zr", "third_percent": 15, "fourth": "Mg", "fourth_percent": 28, "nitrogen": 50}, "nominal_atomic_percent": {"Al": 13.3, "Mg": 12.41, "N": 27.84, "O": 27.84, "Si": 11.97, "Zr": 6.65}, "method": "One cell of this glass, which learned potentials quenched from the melt and DFT then relaxed. One cell's values scatter about the glass's. Springs kept the hot anions from pairing. So fast a quench leaves more disorder than a real glass has, and the composition may really crystallise or unmix. VASP then calculated the cells in r²SCAN+rVV10 at one k-point, without spin. A cell counts as relaxed if no force is over 0.15 eV/Å. A learned potential proposes how the ions follow a strain or a field, and directions in which it slides are pinned. That can leave one cell's modulus a fifth too high. The moduli are Voigt's averages, an upper bound. Neighbours are counted within 1.32 times the cation's usual distance to its three nearest anions, and their means are over the cations. The mean bond length averages each kind of bond's median. The formation energy is from the elements' crystals and molecules, whose runs had their own cutoff and k-meshes, with no correction. The electrons' responses are plain r²SCAN's. The spectrum is of independent electrons on a finer mesh, with the empty bands raised by HSE06's shift. Tauc's line is fitted where α is 30,000 to 200,000 per cm, and no gap is given where it ends well below the cells' lowest transitions. The index is at 633 nm, from ε∞ in a finite field, with that spectrum's dispersion.", "check_against_measurements": {"summary": "Against measurements on dense films and bulk glasses of oxides and oxynitrides, this method's mean error, and its root-mean-square error in a change, were: density 1% low and 5% (45 cases); Young's modulus 18% low and 21% (29 cases); index 1% high and 3% (34 cases); dielectric constant κ 3% low and 37% (76 cases); Tauc gap 13% low and 23% (31 cases, and 1 with no value). Over amorphous materials of all sorts, they were 1% high and 2% for 50 bond lengths, and 1% high and 13% for 53 coordination numbers. No formation energy or thermal conductivity was compared.", "properties": {"density": {"bar": "met", "least_change_taken_as_resolved": "12%"}, "Young's modulus": {"bar": "missed, with an error in a change of 21% (23% among films), against a bar of 11% and 64% for predicting no change", "least_change_taken_as_resolved": "26%"}, "refractive index": {"bar": "missed, with an error in a change of 4.1% among films, against a bar of 3.5% and 19% for predicting no change", "least_change_taken_as_resolved": "7%"}, "dielectric constant κ": {"bar": "missed, with an error in a change of 37% (45% among films), against a bar of 15% and 90% for predicting no change", "least_change_taken_as_resolved": "57%"}, "Tauc gap": {"bar": "missed, with an error in a change of 23%, against a bar of 9% and 39% for predicting no change", "least_change_taken_as_resolved": "26%"}, "mean bond length": {"bar": "missed, with an error in a change of 2.7% among films, against a bar of 2% and 22% for predicting no change", "least_change_taken_as_resolved": "4%"}, "mean coordination number": {"bar": "missed, with an error in a change of 13% (15% among films), against a bar of 10% and 69% for predicting no change", "least_change_taken_as_resolved": "17%"}}}, "atoms_in_the_cell": {"Al": 13, "Mg": 12, "N": 27, "O": 27, "Si": 12, "Zr": 6}, "density_g_per_cm3": 3.305, "youngs_modulus_gpa": 137.597, "mean_coordination": 4.326, "mean_bond_length_angstrom": 1.907, "formation_energy_ev_per_atom": -2.185, "static_dielectric_constant": 11.058, "refractive_index": 1.937, "tauc_gap_ev": 4.031, "bulk_modulus_gpa": 116.867, "shear_modulus_gpa": 52.769, "electronic_dielectric_constant": 3.627, "hse06_gap_between_levels_at_gamma_ev": 3.129, "failures": [], "structure_from_the_learned_potential": {"cubic_cell_side_angstrom": 10.555, "positions_angstrom": {"Al": [[10.354, 0.656, 2.153], [6.294, 0.488, 10.415], [3.93, 9.806, 6.084], [6.046, 2.928, 2.432], [4.507, 1.322, 7.939], [8.441, 2.429, 1.631], [4.207, 0.88, 3.435], [0.604, 8.002, 3.078], [1.166, 8.576, 5.828], [6.725, 4.754, 4.45], [2.207, 2.499, 1.841], [8.899, 10.471, 10.151], [0.982, 9.21, 0.25]], "Mg": [[3.727, 7.145, 4.028], [8.809, 9.769, 5.254], [9.703, 5.932, 5.574], [3.003, 7.939, 8.531], [5.354, 5.852, 9.113], [5.499, 3.239, 10.212], [1.562, 10.539, 3.861], [6.145, 1.711, 5.518], [9.4, 1.414, 7.414], [0.706, 3.084, 4.565], [3.404, 0.592, 0.026], [7.404, 0.012, 2.49]], "N": [[4.64, 2.948, 7.117], [2.449, 8.027, 10.537], [1.899, 3.963, 7.922], [8.112, 6.639, 2.154], [7.571, 0.416, 8.953], [5.434, 0.075, 6.996], [9.812, 1.252, 0.506], [0.715, 9.628, 2.104], [0.632, 6.663, 1.772], [7.516, 6.312, 5.021], [7.78, 8.815, 7.08], [3.261, 0.098, 4.669], [4.747, 5.145, 3.933], [6.746, 1.816, 1.16], [2.397, 9.202, 7.117], [3.405, 6.304, 1.672], [4.973, 8.359, 5.309], [2.68, 1.329, 7.581], [9.396, 3.855, 0.736], [1.663, 2.939, 0.132], [5.018, 2.473, 3.898], [9.838, 8.886, 10.06], [10.001, 2.904, 8.835], [8.442, 6.644, 9.245], [6.731, 4.052, 8.774], [7.525, 8.893, 3.846], [2.574, 3.404, 5.314]], "O": [[0.086, 7.456, 6.696], [0.04, 10.45, 7.76], [5.763, 0.025, 3.549], [9.753, 7.359, 4.022], [5.001, 8.204, 2.766], [0.003, 2.625, 6.308], [8.871, 1.193, 2.957], [1.827, 10.415, 9.662], [4.895, 1.487, 9.636], [3.408, 1.229, 1.856], [10.215, 4.636, 4.072], [1.615, 5.549, 10.062], [6.003, 7.026, 0.111], [5.21, 4.126, 1.412], [0.953, 1.845, 2.934], [3.948, 4.435, 9.661], [5.501, 5.534, 7.026], [0.169, 9.775, 4.98], [1.881, 7.793, 4.354], [6.851, 3.616, 5.873], [7.592, 9.751, 0.725], [2.957, 3.852, 2.738], [7.469, 3.777, 3.069], [4.941, 9.901, 0.303], [7.895, 0.754, 6.24], [9.777, 4.939, 7.349], [4.88, 7.605, 8.285]], "Si": [[2.352, 4.168, 9.58], [5.966, 3.995, 7.225], [0.245, 3.662, 7.533], [4.155, 4.987, 2.284], [10.487, 2.697, 10.439], [7.084, 10.381, 7.428], [5.821, 8.984, 3.957], [1.965, 6.562, 0.761], [1.665, 0.009, 7.98], [2.9, 2.934, 6.903], [3.843, 3.647, 4.296], [8.111, 7.304, 3.749]], "Zr": [[8.624, 4.608, 9.185], [7.964, 7.665, 0.417], [6.175, 7.444, 6.669], [9.438, 8.108, 8.165], [4.485, 8.05, 0.818], [9.724, 5.323, 2.29]]}}, "structure_relaxed_by_dft": {"cubic_cell_side_angstrom": 10.549, "positions_angstrom": {"Al": [[10.348, 0.642, 2.167], [6.293, 0.485, 10.412], [3.922, 9.801, 6.073], [6.064, 2.936, 2.436], [4.511, 1.323, 7.937], [8.455, 2.397, 1.604], [4.203, 0.892, 3.432], [0.601, 7.969, 3.068], [1.155, 8.565, 5.825], [6.726, 4.758, 4.461], [2.2, 2.508, 1.844], [8.899, 10.468, 10.14], [0.977, 9.204, 0.25]], "Mg": [[3.72, 7.15, 4.011], [8.79, 9.784, 5.235], [9.699, 5.935, 5.58], [2.998, 7.95, 8.531], [5.348, 5.853, 9.108], [5.496, 3.24, 10.221], [1.562, 10.504, 3.863], [6.139, 1.721, 5.531], [9.391, 1.409, 7.402], [0.703, 3.068, 4.566], [3.413, 0.598, 0.032], [7.386, 0.013, 2.485]], "N": [[4.643, 2.948, 7.114], [2.426, 8.012, 10.521], [1.892, 3.953, 7.918], [8.113, 6.634, 2.154], [7.568, 0.416, 8.949], [5.426, 0.073, 6.989], [9.805, 1.25, 0.518], [0.711, 9.603, 2.108], [0.612, 6.626, 1.773], [7.51, 6.324, 5.027], [7.779, 8.815, 7.068], [3.26, 0.108, 4.667], [4.751, 5.155, 3.934], [6.747, 1.822, 1.154], [2.39, 9.199, 7.106], [3.392, 6.301, 1.658], [4.957, 8.357, 5.295], [2.685, 1.329, 7.584], [9.401, 3.844, 0.74], [1.663, 2.938, 0.132], [5.023, 2.48, 3.901], [9.829, 8.881, 10.064], [9.994, 2.887, 8.83], [8.468, 6.641, 9.232], [6.721, 4.077, 8.772], [7.509, 8.894, 3.834], [2.582, 3.398, 5.31]], "O": [[0.098, 7.43, 6.699], [0.033, 10.442, 7.77], [5.744, 0.023, 3.519], [9.747, 7.363, 4.033], [5.01, 8.173, 2.742], [0.014, 2.602, 6.305], [8.862, 1.178, 2.955], [1.833, 10.41, 9.661], [4.903, 1.483, 9.63], [3.413, 1.25, 1.856], [10.229, 4.641, 4.1], [1.588, 5.538, 10.046], [6.022, 7.011, 0.108], [5.23, 4.142, 1.419], [0.949, 1.842, 2.931], [3.943, 4.427, 9.666], [5.489, 5.545, 7.016], [0.157, 9.777, 4.993], [1.877, 7.789, 4.349], [6.853, 3.622, 5.881], [7.589, 9.749, 0.72], [2.962, 3.856, 2.731], [7.475, 3.796, 3.083], [4.94, 9.897, 0.321], [7.881, 0.765, 6.233], [9.753, 4.916, 7.333], [4.872, 7.619, 8.289]], "Si": [[2.345, 4.163, 9.575], [5.957, 4.006, 7.224], [0.242, 3.646, 7.528], [4.163, 5.002, 2.282], [10.488, 2.69, 10.435], [7.075, 10.376, 7.424], [5.803, 8.977, 3.938], [1.944, 6.55, 0.754], [1.668, 0.01, 7.973], [2.901, 2.929, 6.903], [3.849, 3.658, 4.293], [8.106, 7.309, 3.746]], "Zr": [[8.626, 4.611, 9.175], [7.989, 7.672, 0.422], [6.171, 7.447, 6.654], [9.448, 8.124, 8.157], [4.488, 8.031, 0.792], [9.696, 5.288, 2.316]]}}, "run_times": ["melt and quench on the learned potential PET-MAD-S 1.6 (with VASP's single points, to correct its pressure), 6 runs (97 to 104 atoms): 5,658 to 6,115 s each on 4 vCPUs (AMD EPYC).", "r²SCAN+rVV10 relaxation in VASP, 6 runs (97 to 104 atoms): 170 to 425 s each on 16 vCPUs (AMD EPYC, Intel Xeon).", "r²SCAN response to a field in VASP, 4 runs (97 atoms): 856 to 1,308 s each on 16 vCPUs (AMD EPYC).", "r²SCAN+rVV10 force constants in VASP, 4 runs (97 atoms): 356 to 415 s each on 16 vCPUs (AMD EPYC).", "r²SCAN+rVV10 elastic constants in VASP, 6 runs (97 to 104 atoms): 420 to 968 s each on 16 vCPUs (AMD EPYC, Intel Xeon).", "HSE06 levels in VASP, 4 runs (97 atoms): 99 to 219 s each on 16 vCPUs (AMD EPYC).", "r²SCAN optical spectrum in VASP, 4 runs (97 atoms): 325 to 654 s each on 16 vCPUs (AMD EPYC, Intel Xeon)."]}